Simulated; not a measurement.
{"formula": "Ga(NO2)(NO3)4", "space_group": "C2", "property": "band gap under pressure", "method": {"name": "r²SCAN+rVV10, from cells of slightly less and more volume with the shape and atoms relaxed, at 0 K", "program": "dft", "known_error": "In our tests of r²SCAN on nine mostly stiff crystals without moments, the gap's dE/d ln V was on average 1.0 eV from the measured one and its dE/dP 7 meV per GPa, though a soft crystal's error per GPa can be many times that."}, "notes": ["Its molecules, chains or layers are only weakly bound to one another, so the modulus, and any slope per GPa, is rough.", "The remaining notes are on the crystal's structure and ground state.", "In a crystal of molecules, the gap in r²SCAN+rVV10 was typically 35 to 45% narrower than by G₀W₀ in our tests."], "structure": {"cell": {"a": 13.038, "b": 5.726, "c": 8.791, "beta": 132.31}, "sites": [["Ga", "2a", 0, -0.0146, 0], ["N", "2b", 0, 0.8546, 0.5], ["N", "4c", 0.1323, 0.7071, 0.9728], ["N", "4c", 0.169, 0.2987, 0.3229], ["O", "2b", 0, 0.0497, 0.5], ["O", "2b", 0, 0.6596, 0.5], ["O", "4c", 0.0478, 0.8709, 0.8418], ["O", "4c", 0.065, 0.3261, 0.2967], ["O", "4c", 0.159, 0.1762, 0.1857], ["O", "4c", 0.1453, 0.7008, 0.1288], ["O", "4c", 0.1898, 0.5804, 0.9424], ["O", "4c", 0.2166, 0.8776, 0.5344]], "relaxed_in": "r²SCAN+rVV10", "starting_structure": "a measured one from the Crystallography Open Database"}, "values": {"gap_slope_with_pressure_meV_per_GPa": 112, "gap_slope_with_log_volume_eV": -2.23, "least_direct_gap_slope_with_log_volume_eV": -2.25, "hydrostatic_bulk_modulus_GPa": 19.9}, "ground_state": {"method": "r²SCAN+rVV10", "program": "dft", "energy_above_hull_meV_per_atom": 0, "band_gap_eV": 2.2, "magnetic_order": "none"}, "notes_on_the_results": {"notes": ["With 2% less and more volume (steps of 0.02 in ln V), and the shape and atoms relaxed, the pressure changes by +0.43 and −0.37 GPa, which is a bulk modulus of 19.9 GPa. Each 1% of volume changes a by 0.31%, b by 0.45% and c by 0.29%, and the angles too.", "The r²SCAN+rVV10 gap changes by +45 meV when squeezed and by −44 meV when stretched, so dE/d ln V is −2.23 eV and dE/dP is 112.0 meV per GPa.", "The gap stays direct, so the least direct gap has nearly the same slope.", "The remaining notes are on the crystal's structure and ground state.", "Its volume ends 5% smaller than in the measured structure from which it began. The calculation leaves out thermal and zero-point expansion."]}, "run_times": {"this_property": ["r²SCAN+rVV10 relaxation in a fixed cell, 9 runs (20 atoms, 180 k-points): from 12 s (1 step) to 47 s (7 steps) on 16 vCPUs (AMD EPYC), summing to 4.2 min.", "r²SCAN+rVV10 single point with band energies, 3 runs (20 atoms, 45 k-points, bands at 61 k-points): 6 to 9 s each on 16 vCPUs (AMD EPYC), summing to 23 s.", "Together these used 74 vCPU-minutes."]}}